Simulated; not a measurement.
{"formula": "K3V(O2)4", "space_group": "I-42m", "property": "large polarons", "method": {"name": "r²SCAN, by Fröhlich's model and Feynman's solution of it, from the band masses, the Born charges and the vibrations at Γ", "program": "dft", "known_error": "In our tests on six simple semiconductors and halides, the electrons' coupling lay within 20% of the value that follows from measurements in five (listed by Devreese, arXiv:cond-mat/0004497) and was half of it in CuCl (whose measured phonon we took from memory), and holes, edges of d or f bands and compounds of Pb, Bi or Po weren't tested."}, "notes": ["Masses are in electron masses, at the polar phonons' energy from each band edge, and α is the Fröhlich coupling. The model leaves out short-range forces, which can trap a carrier whatever its α.", "Here k is in the reciprocal vectors of the cell that is given.", "The remaining notes are on the crystal's structure and ground state.", "The gap in r²SCAN is typically 20 to 30% too narrow, by our tests."], "caution": "Some of these results are doubtful; see the notes after them.", "values": {"electron_frohlich_coupling": 11.8, "electron_polaron_binding_meV": null, "electron_polaron_mass_m_e": null, "hole_frohlich_coupling": 12.7, "hole_polaron_binding_meV": null, "hole_polaron_mass_m_e": null, "mean_longitudinal_polar_phonon_meV": 29}, "structure": {"cell": {"a": 6.703, "c": 7.592}, "sites": [["K", "2a", 0, 0, 0], ["K", "4d", 0, 0.5, 0.25], ["V", "2b", 0, 0, 0.5], ["O", "8i", 0.135, 0.135, 0.3162], ["O", "8i", 0.2043, 0.2043, 0.4866]], "relaxed_in": "r²SCAN", "starting_structure": "a calculated one from the Materials Cloud three-dimensional crystals database, as copied in the data set Massive Atomic Diversity"}, "ground_state": {"method": "r²SCAN", "program": "dft", "energy_above_hull_meV_per_atom": 159, "magnetic_order": "none"}, "notes_on_the_results": {"notes": ["ε∞ is 2.80 and ε₀ is 9.39, and 1/ε∞ − 1/ε₀, as a mean over directions, is 0.244. The longitudinal polar modes that screen most lie between 9 and 79 meV. One mean stands for them only roughly.", "Electrons, at the zone-boundary point k = (0, 0, 1): the conductivity mass is 4.1, and α uses ⟨√m⟩² = 4.2. Summed over the polar modes, α is 11.80, and with a mean phonon of 29 meV the length √(ħ/2mω) is 5.6 Å. The polaron is bound by 505 meV, and its mass is 1000. The polaron's binding and mass count as no value, since so strongly coupled a carrier may well trap itself and hop, which a large polaron's model doesn't describe.", "Holes, at the zone-boundary point k = (0.5, 0.5, 0): the conductivity mass is 4.2, and α uses ⟨√m⟩² = 4.7. Summed over the polar modes, α is 12.68, and with a mean phonon of 28 meV the length √(ħ/2mω) is 5.4 Å. The polaron is bound by 562 meV, and its mass is 2100. By direction and band, the masses run from about 2.8 to 12 or more, so one mass stands for them only roughly. The polaron's binding and mass count as no value, since so strongly coupled a carrier may well trap itself and hop, which a large polaron's model doesn't describe.", "With so narrow a calculated gap, ε∞ and a light band's mass can be far off, and the polarons' values with them."]}, "run_times": {"this_property": ["r²SCAN DFPT Γ-point phonons, permittivity and Born charges with their ground state (12 atoms, 5×5×5 k-mesh, further k-points of its own for the field's response): 44 s on 16 vCPUs (Intel Xeon).", "r²SCAN single point with band energies, 2 runs (12 atoms, 75 k-points): 17 s (bands at 42 k-points) and 19 s (bands at 49 k-points) on 4 vCPUs (Intel Xeon).", "Together these used 14 vCPU-minutes."]}}